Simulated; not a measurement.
{"formula": "Rb2CdPuO6", "space_group": "Fm-3m", "property": "plasma frequency and Fermi velocity", "method": {"name": "r²SCAN", "program": "The DFT code and BoltzTraP2 26.3.1", "known_error": "In our tests on 28 metals, its plasma frequencies missed the measured ones by 13% in the median and were mostly too high, most of all in the magnets Fe and FeSn, at 1.7 and 2.6 times the measured."}, "notes": ["BoltzTraP2 interpolated the bands from 56 irreducible k-points. The sums over the Fermi surface are at 300 K, without spin–orbit coupling. The plasma frequency is Drude's, unscreened. All electrons are taken to have one mean free path λ, which isn't calculated. Correlations that make electrons heavier are left out.", "In reality an actinide's 5f bands are much changed by spin–orbit coupling and by correlation, which are left out, so these figures are only a rough guide wherever those bands reach the Fermi level.", "These are the figures of the magnetic order that is given, and can change much with that order.", "The remaining notes are on the crystal's structure and ground state.", "A partly filled 5f shell has several states in r²SCAN, and a calculation can end in one that is up to 0.1 eV per atom above the lowest, with another gap and another ranking of the magnetic orders.", "r²SCAN can give a metal moments that are too large, or that the real one lacks, and can choose the wrong order."], "caution": "The crystal's structure or ground state is in some doubt; see the notes after the results.", "values": {"plasma_frequency_eV": 1.91, "rms_fermi_velocity_1e5_m_per_s": 2.5, "resistivity_times_mean_free_path_1e-16_ohm_m2": 34.5, "spin_polarisation_of_current_percent": -100}, "structure": {"cell": {"a": 8.511}, "sites": [["Rb", "8c", 0.25, 0.25, 0.25], ["Cd", "4a", 0, 0, 0], ["Pu", "4b", 0.5, 0.5, 0.5], ["O", "24e", 0.2682, 0, 0]], "relaxed_in": "r²SCAN", "starting_structure": "a calculated one from the Alexandria database"}, "ground_state": {"method": "r²SCAN", "program": "dft", "energy_above_hull_meV_per_atom": 64, "magnetic_order": "ferromagnetic"}, "notes_on_the_results": {"notes": ["The mean plasma frequency is 0.01 eV for the majority spin and 1.91 eV for the minority spin, which add in squares. In these sums the two spins have 0.00 and 0.34 states per eV and atom. With one relaxation time, the current's spin polarisation is 100%, in favour of the minority spin.", "The remaining notes are on the crystal's structure and ground state.", "The ground state's moments on plutonium are the spins alone, without the orbital moments that spin–orbit coupling brings. The real moments on plutonium, and their order, may be quite different, or they may vanish.", "r²SCAN puts the filled 5f levels of plutonium too high and the empty ones too low, which can close a gap, and then makes its magnetic order unreliable. Such salts are usually insulators, so the real crystal may well have a gap."]}, "run_times": {"this_property": ["r²SCAN single point with band energies, 2 runs (10 atoms, 8×8×8 k-mesh, bands at 29 k-points, spin-polarised): 57 to 76 s each on 4 vCPUs (Intel Xeon).", "r²SCAN single point with band energies, 3 runs (10 atoms, 8×8×8 k-mesh, spin-polarised): from 10 s (bands at 56 k-points) to 28 s (bands at 320 k-points) on 16 vCPUs (Intel Xeon), summing to 55 s.", "BoltzTraP2, band interpolation and Boltzmann transport, 2 runs (10 atoms, 6 bands): 4 s (29 irreducible k-points) and 4 s (56 irreducible k-points) on 4 vCPUs (Intel Xeon).", "Together these used 24 vCPU-minutes."]}}